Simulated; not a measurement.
{"formula": "Zr6RuPt", "space_group": "I4/mmm", "property": "optical response and colour of a metal", "method": {"name": "r²SCAN", "program": "dft", "known_error": "In our tests on 21 metals, its reflectance near 633 nm missed the measured one by 4 percentage points in the median, but by 19 to 28 in copper, TiN and AuAl₂, and in an earlier test by 38 in VN."}, "notes": ["The spectrum is that of independent particles, without local fields or spin–orbit coupling. The free electrons' damping isn't calculated, but taken as 0.1 eV. The transitions between bands are smeared by 0.1 eV, and their lifetimes, which would smooth peaks and dips, are left out.", "A reflectance is a flat surface's at normal incidence, and the colour is that of its mirror reflection in daylight. They and ε are means over polarisations. The film is free-standing and has that mean ε, and the sunlight is AM1.5G. The sphere is far smaller than the wavelength, and a value for a range is a mean over photon energy.", "The lowest plasmon is taken as the first energy at which ε₁ rises through zero with an ε₂ under 2, or under 5 if that zero is sharp. The strongest peak of energy loss can lie far higher. Over 8 eV ε₁ often grazes zero, so the plasmon can be many eV wide, and another zero could have counted. Its energy hasn't been tested against measurement."], "values": {"unscreened_plasma_energy_of_free_electrons_eV": 3.83, "least_unscreened_plasma_energy_over_polarisations_eV": 3.13, "polarisation_of_plasmon_and_onset": "across c", "lowest_plasmon_eV": 16.11, "interband_onset_eV": null, "reflectance_percent": {"450 nm": 53, "550 nm": 60, "633 nm": 63, "650 nm": 63}, "permittivity_at_633_nm": {"ε1": -7.3, "ε2": 27}, "interband_ε2": {"0.5 eV": 93, "0.75 eV": 65, "1 eV": 40, "1.25 eV": 33, "1.5 eV": 30, "2 eV": 26, "3 eV": 15, "5 eV": 9.9}, "plasmonic_quality_−ε1/ε2_at_633_nm": 0.27, "colour_CIELAB": {"L*": 82, "a*": 0, "b*": 7, "C*": 7}, "sunlight_absorbed_by_an_opaque_piece_percent": 37, "daylight_through_a_10_nm_film_percent": 20, "width_of_hyperbolic_range_eV": 0.0, "absorption_of_a_small_sphere_in_water_um2_per_um3": {"400 to 700 nm": 14, "700 to 1350 nm": 4.3}, "mean_interband_ε2_from_800_to_2500_nm": 49}, "structure": {"cell": {"a": 4.701, "c": 14.8}, "sites": [["Zr", "4e", 0, 0, 0.2486], ["Zr", "8g", 0, 0.5, 0.1097], ["Ru", "2a", 0, 0, 0], ["Pt", "2b", 0, 0, 0.5]], "relaxed_in": "r²SCAN", "starting_structure": "a calculated one from the Alexandria database"}, "ground_state": {"method": "r²SCAN", "program": "dft", "energy_above_hull_meV_per_atom": 82, "magnetic_order": "none"}, "notes_on_the_results": {"notes": ["The free electrons' plasma energy is 3.83 eV (4.1 across c and 3.1 along c). The plasmon is given for light polarised across c, where the crystal conducts best. That polarisation's ε₁ first rises through zero at 10.62 eV, but with an ε₂ of 2.0 that is too damped to count as a plasmon. With such a loss a zero counts only if its width is under a fifth of its energy, and this one's width is 2.34 eV. The lowest zero that is sharp, or has little loss, is the plasmon at 16.11 eV.", "For light polarised across c, the ε₂ of the transitions between bands is already over 1 at 0.3 eV, the lowest energy that is looked at, so no onset is given. A clear window, in which it stays under 1 just above the plasmon, is looked for only where the plasmon lies under 5 eV.", "At 633 nm, by axis, ε is −10 + 30i across c and −1.1 + 22i along c. Depending on the polarisation, it reflects 67% across c and 56% along c, a contrast of 10 points by the unrounded values.", "The absorption of a small sphere of it in water has no strong, clear peak between 0.5 and 5 eV, but rises to 54 μm² per μm³ by 5 eV. The sphere's plasmon needs ε₁ near −3.5 and a small ε₂.", "From 2.60 eV to 2.88 eV, ε₁ is negative for one polarisation and positive for another, and that is the widest of several such stretches. But to count as hyperbolic it has to be larger in size than ε₂ in both, and no such range is 0.05 eV wide. Within that stretch it comes nearest at 2.72 eV, where ε is −4.5 + 14i across c and 1.4 + 18i along c."]}, "run_times": {"this_property": ["r²SCAN single point with independent-particle optics (8 atoms, 400 k-points, 200-point k-mesh for the optics, 143 bands, k·p interpolation between the k-points): 37 s on 4 vCPUs (AMD EPYC)."]}}